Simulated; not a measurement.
{"reaction": "[Ru(C₆H₄O₂)₂(H₂O)₂]⁻ ⇌ [Ru(C₆H₄O₂)₂(OH)(H₂O)]²⁻ + H⁺", "what": "Loss of a proton from Ru(III) with 2 × catecholate, at a net charge of −1", "ligand": {"name": "catecholate", "as_a_neutral_molecule": "C₆H₆O₂", "SMILES_without_its_movable_protons,_and_with_its_donors_numbered": "[O-:1]c1ccccc1[O-:2]"}, "about": "An equilibrium in water at 25 °C and infinite dilution, of the sort that decides what wet etches, cleans and polishes dissolve and keep in solution. A complex here has one central atom, and is given in its lowest form found, with whatever number of bound waters that has. Ions and ligands are crossed to fill series, so many of these species would really precipitate, polymerise or react further, or form too slowly to be seen, and none of that is considered.", "series": ["Loss of a proton from M(III) with 2 × catecholate, at a net charge of −1", "Loss of a proton from Ru(III) with 2 × L, at a net charge of −1", "Loss of a proton from Ru(III) with n × catecholate, at a net charge of +3 − 2n", "Loss of a proton from Ru(III) with 2 × catecholate, at a net charge of q"], "method": {"solvent": "There are two models of the water, both inside a continuum. The fuller one gives each solute 12 explicit outer waters, beyond any that are bound to its centre. The other has no outer waters. The continuum has no hydrogen bonds, and hydrates small or highly charged ions too weakly, so without outer waters a reaction that neutralises charge is often too favourable by many powers of ten.", "structures": "The learned potential OrbMol-v2, with a cheap continuum and corrections from DFT, searched the number of bound waters, the donors, the protons' places, the shape and the conformation. The lowest forms were then relaxed in B3LYP-D4 by PySCF, in C-PCM water with SMD's radii, with def2-SVP on H to F, def2-TZVP on heavier atoms (less the main groups' f functions), and diffuse functions on N, chalcogens and halogens. They were ranked by their free energy in ωB97M-V, the main method, less 8 kJ/mol for each bound water, which is our estimate of its gain from outer waters. The lowest was given outer waters, as were any close second and any likely form with one or two more bound waters, which may last only among outer ones. The lowest of those was then taken, by that method and the potential's vibrations, or by DFT's own where those were in doubt. It's used in every method. The model with no outer waters uses the form from which that cluster was begun, which needn't be its own lowest. Except under its clusters, a species is described below as it is with no outer waters.", "outer_waters": "The learned potential searched about 250 arrangements of the outer waters on that form, and B3LYP-D4 relaxed the whole of the likeliest cluster in which the solute keeps its protons and ligands. Its vibrations are from one-sided differences of DFT's forces, less the potential's estimate of their anharmonic error. A solute X has the chemical potential of X(H₂O)₁₂, less that of (H₂O)₁₂ at a twelfth of the liquid's concentration. One minimum so stands for the liquid's many arrangements. Bound waters may come off as it relaxes, which leaves more than 12 outer ones, and those further ones are subtracted at water's own chemical potential. The solute's conformation isn't searched again among the waters, so it may keep an inner hydrogen bond that they would really open. A free ligand, or an ion with only water's ligands, usually has the mean of two or three independent searches. Any CCSD(T) value with outer waters is ωB97M-V's, plus what CCSD(T) changes in the reaction without them, in which each proton is for this counted as H₃O⁺ less H₂O. There is none if a species has another form among the waters.", "free_energies": "All methods share the terms for nuclear motion: a rigid rotor with B3LYP-D4's unscaled harmonic vibrations, from differences of its forces, with Grimme's free-rotor entropy for modes under about 100 cm⁻¹. Small imaginary wavenumbers, which waters' nearly free turns often give, count as real. The terms include the spin's multiplicity and the symmetry number, which for a complex and its clusters is that of its donors on the nearest ideal polyhedron, halved if it's chiral and its ligand isn't. A linear complex has the whole molecule's, if that is larger. Other forms, conformers and orbital degeneracy aren't counted. Solutes are at 1 mol/L, and water is the pure liquid.", "stand_ins": "So it searched again, with a closed-shell element standing in for the centre, for the forms and outer waters of [Ru(C₆H₄O₂)₂(H₂O)₂]⁻, and for the forms and outer waters of [Ru(C₆H₄O₂)₂(OH)(H₂O)]²⁻. DFT relaxed both results with the real element, and the second was taken if it was clearly lower or a new form.", "energies": "Final energies are single points by PySCF, in the def2-TZVPD basis with density fitting, in SMD's continuum of water at 25 °C, with SMD18's radii for Br and I and at least 2 Å for each metal. Elements past Kr have def2's scalar-relativistic core potentials, and there is no other relativity, no spin–orbit coupling and no counterpoise correction. The second continuum is C-PCM, with 1.2 times the van der Waals radii (1.32 Å for H, and at least 2.4 Å for metals) and no surface tensions. The values in a vacuum are on the same structures. There most ions with two or more negative charges don't bind their last electrons, which only the basis holds in. Open shells are unrestricted. Several fillings of the centre's open shell were tried where its levels lie close.", "water": "With outer waters, a water molecule's chemical potential is the step from (H₂O)₁₂ to (H₂O)₁₃, by the means of about 16 searches of each. Without them, it's that of one molecule in the continuum, at 55.34 mol/L.", "protons": "With outer waters, the proton's chemical potential is calculated, as the step from (H₂O)₁₂ to H⁺(H₂O)₁₂. Without them it isn't calculated: its hydration free energy is −1112.5 kJ/mol, which Tissandier and colleagues derived from measurements (as given by Kelly, Cramer and Truhlar, J. Phys. Chem. B 111, 408).", "properties": "Charges, spins and Wiberg's bond orders are of ωB97M-V's orbitals in SMD, in intrinsic atomic orbitals that are built on the free atoms' Hartree–Fock orbitals. The frontier levels are that calculation's too, where the lowest empty one is often a diffuse state, and the dipole is about the centre of mass.", "tests": "Of 464 species that were searched again with twice the starts, 13 came out over 14 kJ/mol lower with outer waters, which is 2.5 powers of ten in a constant, and 13 as much higher. The largest fall was 25 kJ/mol. Of 925 searches of outer waters on ions that had several, 1 ended over 25 kJ/mol above their middle one, or the lower of two. Such a stray is left out, but wouldn't be noticed in a complex with a ligand, which nearly always has only one. In 189 reactions with no outer waters, ωB97M-V/def2-QZVPPD was 2.9 kJ/mol from the main method on average (4.2% of their free energies' mean size). In 189 reactions with no outer waters, ωB97M-V by Psi4 was 0.9 kJ/mol from the main method on average (1.3% of their free energies' mean size).", "runs": "The runs below include those on rival forms, whose warnings needn't apply to the forms that are used."}, "results": [{"model": "with 12 outer waters", "equation": "[Ru(C₆H₄O₂)₂(H₂O)₂]⁻ ⇌ [Ru(C₆H₄O₂)₂(OH)(H₂O)]²⁻ + H⁺", "known_error": "Against 183 pKa values of complexes and oxoacids that were measured, or follow from measured constants, ωB97M-V's values with 12 outer waters were 1.6 powers of ten off on average (26% of their mean size), with a mean error of −0.3. The other methods' average misses were: PBE0-D3(BJ) 2.2, r²SCAN-D4 2.6, CCSD(T) 2.1 (on 81). Between like-charged cases that differ only in the ion or the ligand, the 1548 changes were off by 55% of their measured mean size, and 90% of the 1221 of a power of ten or more had the right sign. Within one oxidation state, the 563 changes were off by 80% of their measured mean size, and 85% of the 362 of a power of ten or more had the right sign. The check of ωB97M-V, whose marks were 2 powers of ten, 50% and 85%, was missed. For the 29 with this case's charges, the mean error was +0.0, with a standard deviation of 1.6. For the 3 with this ion, the mean error was −2.0. Too few have this ligand to give an error for those.", "scatter": "Independent searches of one solute's outer waters scatter by about 6 kJ/mol, which here is a standard deviation of about 1.4 in the value.", "pKa": {"ωB97M-V": 8.7, "PBE0-D3(BJ)": 7.7, "r²SCAN-D4": 6.5}, "agreement": "The 3 methods agree in sign, and span 2.2, or 25% of ωB97M-V's value. They share the structures and the model of the water, whose errors aren't in that spread."}, {"model": "with no outer waters", "equation": "[Ru(C₆H₄O₂)₂(H₂O)₂]⁻ ⇌ [Ru(C₆H₄O₂)₂(OH)(H₂O)]²⁻ + H⁺", "known_error": "Against 184 pKa values of complexes and oxoacids that were measured, or follow from measured constants, ωB97M-V's values with no outer waters were 3.7 powers of ten off on average (61% of their mean size), with a mean error of −1.6. The other methods' average misses were: PBE0-D3(BJ) 3.7, r²SCAN-D4 3.6, LC-ωPBE-D3(BJ) 3.8, CCSD(T) 4.3 (on 98). Between like-charged cases that differ only in the ion or the ligand, the 1583 changes were off by 91% of their measured mean size, and 87% of the 1256 of a power of ten or more had the right sign. Within one oxidation state, the 564 changes were off by 118% of their measured mean size, and 85% of the 363 of a power of ten or more had the right sign. The check of ωB97M-V, whose marks were 2 powers of ten, 50% and 85%, was missed. For the 29 with this case's charges, the mean error was +2.8, with a standard deviation of 2.9. For the 3 with this ion, the mean error was −3.6. Too few have this ligand to give an error for those.", "pKa": {"ωB97M-V": 9.9, "PBE0-D3(BJ)": 12.3, "r²SCAN-D4": 10.8, "LC-ωPBE-D3(BJ)": 12.5}, "agreement": "The 4 methods agree in sign, and span 2.6, or 26% of ωB97M-V's value. They share the structures and the model of the water, whose errors aren't in that spread.", "in_another_continuum": {"ωB97M-V in C-PCM": 12.6}}], "free_energy's_parts_kJ_per_mol": {"ωB97M-V energy in a vacuum": 1692.6, "ωB97M-V SMD solvation": -473.6, "the protons' cited hydration": -1112.5, "B3LYP-D4 nuclear motion, with spin and symmetry": -49.8, "total with no outer waters": 56.7, "ωB97M-V change to the model with outer waters": -6.9, "total with 12 outer waters": 49.7}, "species": [{"species": "[Ru(C₆H₄O₂)₂(H₂O)₂]⁻", "spin": "doublet", "spins_tried": ["doublet", "quartet"], "ωB97M-V_⟨S²⟩": 0.754, "coordination_number": 6, "shape": "octahedral", "opposite_each_other": ["H₂O and phenolic O of C₆H₄O₂", "H₂O and phenolic O of C₆H₄O₂", "phenolic O of C₆H₄O₂ and phenolic O of C₆H₄O₂"], "bonds_to_the_centre": [{"donor": "phenolic O of C₆H₄O₂", "B3LYP-D4_lengths_Å": [1.989, 1.99, 2.05, 2.05], "ωB97M-V_bond_orders": [0.56, 0.56, 0.44, 0.44]}, {"donor": "H₂O", "B3LYP-D4_lengths_Å": [2.165, 2.165], "ωB97M-V_bond_orders": [0.25, 0.25]}], "ωB97M-V_charges_e": {"Ru": 1.25, "C₆H₄O₂, on average": -1.28, "H₂O, on average": 0.16}, "ωB97M-V_spin_on_the_centre": 0.8, "most_positive_proton": {"on": "O", "ωB97M-V_charge_e": 0.436, "B3LYP-D4_bond_length_Å": 0.972}, "ωB97M-V_levels_eV": {"highest filled": -7.004, "lowest empty": 0.053}, "ωB97M-V_dipole_D": 8.19, "ωB97M-V_SMD_solvation_energy_kJ_per_mol": -310.7, "B3LYP-D4_zero_point_energy_kJ_per_mol": 587.7, "symmetry_number": 1.0, "searched": {"relaxations by the learned potential": 3312, "constitutions ranked by DFT": 266, "forms that DFT began to relax": 78}, "other_forms": [{"form": "[Ru(C₆H₄O₂)(C₆H₅O₂)(OH)(H₂O)₂]⁻", "spin": "doublet", "shape": "octahedral", "donors": {"phenolic O of C₆H₄O₂": 2, "phenolic O of C₆H₅O₂": 1, "H₂O": 2, "OH": 1}, "the_ligands'_movable_protons_are_on": {"phenolic O": 1}, "free_energy_above_it_with_no_outer_waters_kJ_per_mol": {"ωB97M-V": 22.9, "PBE0-D3(BJ)": 28.3, "r²SCAN-D4": 28.5, "LC-ωPBE-D3(BJ)": 24.6}}, {"form": "[Ru(C₆H₄O₂)₂]⁻", "spin": "quartet", "shape": "square planar", "donors": {"phenolic O of C₆H₄O₂": 4}, "free_energy_above_it_with_no_outer_waters_kJ_per_mol": {"ωB97M-V": 38.6, "PBE0-D3(BJ)": 9.1, "r²SCAN-D4": 11.0, "LC-ωPBE-D3(BJ)": 18.0}}], "B3LYP-D4_harmonic_wavenumbers_cm⁻¹": "71i 25 48 82 97 108 123 143 148 166 174 215 228 262 288 315 329 333 341 350 365 462 467 512 520 521 536 546 552 578 579 624 629 643 648 669 686 755 756 761 762 805 807 866 866 870 872 942 943 982 982 1038 1038 1108 1109 1141 1142 1222 1225 1276 1278 1285 1288 1360 1361 1472 1473 1496 1497 1588 1594 1610 1610 1620 1621 3163 3163 3169 3169 3178 3178 3189 3189 3729 3729 3802 3802", "B3LYP-D4_atoms_Å": "Ru 0.000 0.000 0.000; O 1.704 0.303 -1.098; C 1.592 -0.329 -2.273; C 2.482 -0.144 -3.342; C 2.312 -0.857 -4.537; C 1.255 -1.765 -4.673; C 0.360 -1.967 -3.613; C 0.518 -1.259 -2.415; O -0.287 -1.435 -1.348; H 3.306 0.567 -3.225; H 3.010 -0.698 -5.364; H 1.122 -2.318 -5.607; H -0.469 -2.675 -3.703; O -1.792 -0.312 0.946; C -2.781 0.190 0.195; C -4.142 -0.054 0.439; C -5.122 0.523 -0.380; C -4.754 1.353 -1.447; C -3.399 1.612 -1.700; C -2.410 1.039 -0.891; O -1.095 1.277 -1.061; H -4.419 -0.702 1.276; H -6.178 0.320 -0.183; H -5.520 1.799 -2.087; H -3.095 2.261 -2.527; O 1.107 -1.343 1.288; O 0.479 1.520 1.466; H 0.809 -2.267 1.233; H 2.056 -1.369 1.078; H -0.206 1.617 2.150; H 0.586 2.407 1.084", "its_clusters_with_outer_waters": [{"hydrogen_bonds_given_to_the_outer_waters": 4, "hydrogen_bonds_taken_from_them": 8, "ωB97M-V_charge_on_them_e": -0.24, "B3LYP-D4_bonds_to_the_centre_Å": {"phenolic O of C₆H₄O₂": [1.993, 2.002, 2.068, 2.075], "H₂O": [2.104, 2.146]}, "ωB97M-V_chemical_potential_less_that_with_no_outer_waters_kJ_per_mol": -67.1}], "the_first_cluster's_B3LYP-D4_atoms_Å": "Ru 0.000 0.000 0.000; O 1.625 0.350 -1.230; C 1.519 -0.390 -2.355; C 2.422 -0.288 -3.419; C 2.266 -1.099 -4.552; C 1.209 -2.013 -4.624; C 0.300 -2.126 -3.562; C 0.448 -1.320 -2.424; O -0.366 -1.414 -1.355; H 3.244 0.428 -3.347; H 2.974 -1.012 -5.380; H 1.086 -2.644 -5.507; H -0.529 -2.837 -3.603; O -1.744 -0.409 1.046; C -2.796 0.095 0.365; C -4.125 -0.214 0.678; C -5.171 0.340 -0.074; C -4.894 1.207 -1.137; C -3.568 1.528 -1.456; C -2.519 0.976 -0.714; O -1.219 1.262 -0.964; H -4.328 -0.894 1.510; H -6.205 0.088 0.174; H -5.711 1.636 -1.724; H -3.334 2.204 -2.282; O 1.197 -1.243 1.204; O 0.529 1.512 1.429; H 1.018 -2.230 1.131; H 2.155 -1.095 1.016; H -0.029 1.405 2.244; H 0.312 2.405 1.040; O 4.288 -2.867 -0.615; H 4.702 -3.404 0.077; H 4.140 -1.987 -0.200; O 1.913 2.936 -1.850; H 1.889 1.982 -1.569; H 1.238 2.960 -2.558; O -0.149 3.630 -0.055; H 0.651 3.588 -0.625; H -0.724 2.943 -0.464; O 0.626 -3.796 0.973; H 0.966 -3.964 0.062; H -0.353 -3.673 0.907; O -2.041 -3.139 1.044; H -2.399 -3.177 0.132; H -1.914 -2.166 1.172; O 3.309 1.906 1.861; H 2.341 1.754 1.805; H 3.466 2.657 1.242; O -1.248 0.851 3.337; H -1.549 0.271 2.586; H -0.900 0.244 4.008; O 3.651 -0.360 0.327; H 3.726 0.408 0.942; H 3.010 -0.038 -0.360; O 1.952 -4.091 -1.441; H 2.782 -3.628 -1.169; H 1.563 -3.520 -2.124; O -2.778 -2.592 -1.646; H -1.901 -2.130 -1.590; H -3.426 -1.900 -1.440; O -0.385 2.196 -3.407; H -0.728 1.839 -2.551; H 0.027 1.430 -3.836; O 3.664 3.979 0.018; H 3.345 4.822 0.374; H 3.027 3.747 -0.694"}, {"species": "[Ru(C₆H₄O₂)₂(OH)(H₂O)]²⁻", "spin": "doublet", "spins_tried": ["doublet", "quartet"], "ωB97M-V_⟨S²⟩": 0.754, "coordination_number": 6, "shape": "octahedral", "opposite_each_other": ["H₂O and OH", "phenolic O of C₆H₄O₂ and phenolic O of C₆H₄O₂", "phenolic O of C₆H₄O₂ and phenolic O of C₆H₄O₂"], "bonds_to_the_centre": [{"donor": "phenolic O of C₆H₄O₂", "B3LYP-D4_lengths_Å": [2.044, 2.048, 2.059, 2.064], "ωB97M-V_bond_orders": [0.44, 0.43, 0.41, 0.41]}, {"donor": "OH", "B3LYP-D4_lengths_Å": [1.988], "ωB97M-V_bond_orders": [0.59]}, {"donor": "H₂O", "B3LYP-D4_lengths_Å": [2.186], "ωB97M-V_bond_orders": [0.23]}], "ωB97M-V_charges_e": {"Ru": 1.25, "C₆H₄O₂, on average": -1.4, "H₂O": 0.14, "OH": -0.59}, "ωB97M-V_spin_on_the_centre": 0.83, "most_positive_proton": {"on": "O", "ωB97M-V_charge_e": 0.431, "B3LYP-D4_bond_length_Å": 0.972}, "ωB97M-V_levels_eV": {"highest filled": -6.726, "lowest empty": 0.669}, "ωB97M-V_dipole_D": 8.58, "ωB97M-V_SMD_solvation_energy_kJ_per_mol": -784.2, "B3LYP-D4_zero_point_energy_kJ_per_mol": 553.5, "symmetry_number": 2, "searched": {"relaxations by the learned potential": 1056, "constitutions ranked by DFT": 96, "forms that DFT began to relax": 36}, "other_forms": [{"form": "[Ru(C₆H₄O₂)₂(OH)(H₂O)₂]²⁻", "spin": "doublet", "shape": "octahedral", "donors": {"phenolic O of C₆H₄O₂": 3, "OH": 1, "H₂O": 2}, "free_energy_above_it_with_no_outer_waters_kJ_per_mol": {"ωB97M-V": 36.8, "PBE0-D3(BJ)": 35.1, "r²SCAN-D4": 34.1, "LC-ωPBE-D3(BJ)": 37.4}}, {"form": "[Ru(C₆H₄O₂)₂(OH)]²⁻", "spin": "quartet", "shape": "square pyramidal", "donors": {"phenolic O of C₆H₄O₂": 4, "OH": 1}, "free_energy_above_it_with_no_outer_waters_kJ_per_mol": {"ωB97M-V": 65.1, "PBE0-D3(BJ)": 43.0, "r²SCAN-D4": 40.5, "LC-ωPBE-D3(BJ)": 49.2}}], "B3LYP-D4_harmonic_wavenumbers_cm⁻¹": "22 29 53 63 88 111 149 162 191 193 196 209 242 262 287 316 317 336 339 346 466 473 490 499 512 530 534 537 580 581 620 622 630 632 659 750 751 756 757 802 802 858 859 867 871 875 933 933 973 974 1040 1040 1106 1107 1140 1140 1224 1230 1278 1279 1284 1289 1361 1361 1468 1470 1502 1505 1583 1607 1608 1613 1616 3156 3156 3161 3162 3171 3172 3184 3184 3730 3761 3807", "B3LYP-D4_atoms_Å": "Ru 0.000 0.000 0.000; O 1.638 -1.057 0.680; C 1.549 -1.296 1.994; C 2.511 -2.030 2.706; C 2.372 -2.245 4.085; C 1.267 -1.726 4.769; C 0.295 -0.989 4.073; C 0.419 -0.766 2.693; O -0.480 -0.064 1.986; H 3.373 -2.430 2.162; H 3.132 -2.820 4.623; H 1.154 -1.892 5.844; H -0.574 -0.577 4.595; O -1.593 1.129 -0.653; C -1.526 1.350 -1.972; C -2.509 2.060 -2.680; C -2.385 2.269 -4.062; C -1.274 1.769 -4.751; C -0.282 1.058 -4.058; C -0.390 0.838 -2.677; O 0.533 0.168 -1.971; H -3.373 2.447 -2.131; H -3.162 2.823 -4.597; H -1.174 1.929 -5.828; H 0.592 0.662 -4.585; O 1.105 1.845 0.388; O -0.967 -1.699 -0.364; H 0.545 2.635 0.309; H -1.887 -1.597 -0.075; H 1.834 1.982 -0.240", "its_clusters_with_outer_waters": [{"hydrogen_bonds_given_to_the_outer_waters": 2, "hydrogen_bonds_taken_from_them": 10, "ωB97M-V_charge_on_them_e": -0.62, "B3LYP-D4_bonds_to_the_centre_Å": {"phenolic O of C₆H₄O₂": [2.027, 2.048, 2.072, 2.078], "OH": [2.002], "H₂O": [2.136]}, "ωB97M-V_chemical_potential_less_that_with_no_outer_waters_kJ_per_mol": -81.1}], "the_first_cluster's_B3LYP-D4_atoms_Å": "Ru 0.000 0.000 0.000; O 1.435 -1.055 0.969; C 1.079 -1.394 2.222; C 1.916 -2.122 3.078; C 1.483 -2.454 4.370; C 0.213 -2.061 4.809; C -0.633 -1.332 3.959; C -0.209 -0.995 2.668; O -0.975 -0.295 1.804; H 2.904 -2.425 2.720; H 2.141 -3.023 5.031; H -0.125 -2.319 5.816; H -1.627 -1.019 4.289; O -1.398 1.156 -0.951; C -1.068 1.408 -2.239; C -1.917 2.091 -3.117; C -1.528 2.308 -4.447; C -0.288 1.845 -4.899; C 0.574 1.167 -4.025; C 0.194 0.946 -2.695; O 0.979 0.306 -1.807; H -2.885 2.444 -2.750; H -2.199 2.838 -5.127; H 0.016 2.010 -5.937; H 1.547 0.802 -4.364; O 0.920 1.748 0.813; O -0.804 -1.672 -0.753; H 0.298 2.518 0.773; H -1.644 -1.864 -0.311; H 1.737 1.963 0.299; O -4.067 -1.819 -2.392; H -3.175 -1.814 -2.812; H -3.976 -2.439 -1.632; O 3.891 -0.898 -0.104; H 3.033 -0.985 0.389; H 3.655 -1.240 -0.989; O -1.432 -1.849 -3.325; H -1.142 -1.026 -3.747; H -1.133 -1.758 -2.373; O 3.071 1.721 -0.877; H 2.357 1.262 -1.390; H 3.562 0.953 -0.511; O -1.262 3.367 0.639; H -1.606 2.990 1.483; H -1.466 2.656 -0.016; O -4.003 0.438 -0.741; H -4.064 -0.306 -1.385; H -3.063 0.742 -0.811; O -3.703 -3.369 -0.085; H -4.445 -3.919 0.207; H -3.655 -2.619 0.566; O 1.138 -3.471 -0.643; H 1.627 -3.049 0.084; H 0.332 -2.879 -0.700; O -3.524 -1.145 1.464; H -2.583 -0.889 1.639; H -3.786 -0.538 0.729; O -2.072 1.914 2.862; H -1.563 2.117 3.660; H -1.665 1.078 2.505; O 2.449 -1.811 -2.491; H 2.032 -2.502 -1.926; H 1.901 -1.000 -2.300; O 1.746 -2.394 -5.080; H 2.023 -2.192 -4.152; H 2.573 -2.422 -5.582"}], "run_times": ["a search by a learned potential (OrbMol-v2, with a cheap continuum), with single points by B3LYP-D4 in C-PCM water in PySCF, 4 runs (34 to 40 atoms): 981 to 2,647 s each on 16 vCPUs (AMD EPYC).", "relaxation of the likeliest forms by B3LYP-D4 in C-PCM water, in PySCF, 15 runs (28 to 37 atoms): 2,065 to 5,827 s each on 16 vCPUs (AMD EPYC, Intel Xeon).", "a search by a learned potential (OrbMol-v2, with a cheap continuum), with single points and forces by B3LYP-D4 in C-PCM water in PySCF, 6 runs (36 to 37 atoms): 2,340 to 4,248 s each on 16 vCPUs (AMD EPYC, Intel Xeon).", "a search by a learned potential (OrbMol-v2, with a cheap continuum and a closed-shell stand-in for the centre), with single points by B3LYP-D4 in C-PCM water in PySCF, 2 runs (34 to 37 atoms): 1,541 to 1,646 s each on 16 vCPUs (AMD EPYC, Intel Xeon).", "a search by a learned potential (OrbMol-v2, with a cheap continuum and a closed-shell stand-in for the centre), with single points and forces by B3LYP-D4 in C-PCM water in PySCF, 6 runs (34 to 37 atoms): 1,920 to 4,547 s each on 16 vCPUs (AMD EPYC).", "a search by a learned potential (OrbMol-v2, with a cheap continuum), with single points by B3LYP-D4 in C-PCM water in PySCF (3 atoms): 18 s on 8 vCPUs (AMD EPYC).", "relaxation of the likeliest forms by B3LYP-D4 in C-PCM water, in PySCF (3 atoms): 17 s on 4 vCPUs (AMD EPYC).", "vibrations by B3LYP-D4 in C-PCM water, in PySCF (3 atoms): 5 s on 4 vCPUs (AMD EPYC).", "def2-TZVPD single points in PySCF, in four functionals in SMD water, and in ωB97M-V also in C-PCM and a vacuum (3 atoms): 11 s on 4 vCPUs (AMD EPYC).", "def2-TZVPD single points in PySCF, in four functionals in SMD water, and in ωB97M-V also in C-PCM and a vacuum, 11 runs (33 to 37 atoms): 1,160 to 1,414 s each on 16 vCPUs (AMD EPYC, Intel Xeon).", "def2-TZVPD single points in PySCF, in four functionals in SMD water, and in ωB97M-V also in C-PCM and a vacuum, 18 runs (25 to 31 atoms): 1,189 to 2,697 s each on 8 vCPUs (AMD EPYC, Intel Xeon).", "vibrations by B3LYP-D4 in C-PCM water, in PySCF, 7 runs (27 to 34 atoms): 822 to 1,595 s each on 32 vCPUs (AMD EPYC, Intel Xeon).", "vibrations by B3LYP-D4 in C-PCM water, in PySCF (25 atoms): 1,403 s on 16 vCPUs (Intel Xeon).", "a search of outer waters by a learned potential (OrbMol-v2, with a cheap continuum), 2 runs (66 to 67 atoms): 1,068 to 2,180 s each on 32 vCPUs (AMD EPYC, Intel Xeon).", "relaxation with outer waters by B3LYP-D4 in C-PCM water, in PySCF, 4 runs (66 to 67 atoms): 1,713 to 4,284 s each on 32 vCPUs (AMD EPYC).", "a search of outer waters by a learned potential (OrbMol-v2, with a cheap continuum), with a closed-shell stand-in for the centre, 2 runs (66 to 67 atoms): 1,401 to 1,928 s each on 32 vCPUs (AMD EPYC, Intel Xeon).", "vibrations with outer waters by B3LYP-D4 in C-PCM water, in PySCF, 14 runs (66 to 67 atoms): 2,976 to 4,173 s each on 32 vCPUs (AMD EPYC, Intel Xeon).", "def2-TZVPD single points in PySCF, in three functionals in SMD water, 2 runs (66 to 67 atoms): 1,722 to 1,937 s each on 60 vCPUs (Intel Xeon)."]}